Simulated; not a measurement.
{"formula": "HoPdAl", "space_group": "Pnma", "property": "orbital make-up of the electronic states", "method": {"name": "r²SCAN, with Löwdin's projections of the states", "program": "our DFT code", "known_error": "In our tests on 61 crystals, our DFT code and VASP agreed within 0.05 eV on a centre and 1 point on a share nine times in ten, but another choice of orbitals often changes a share by 10 to 60% of itself, and typically moves a centre by 0.1 eV, or by 0.3 for an early metal's d and 0.7 for a metal's p."}, "notes": ["Our DFT code projects the states on free atoms' orbitals, made orthogonal by Löwdin's method, and our own script averages over energy, so counts and shares are approximate.", "A shell's centre is the mean energy of the middle 80% of its filled states, over all its element's atoms, and its marks are the means around their 10% and 90% points. Its count includes its share of the bonds, so a formally empty shell has one too.", "Energies are from the Fermi level, and states are counted down to −12 eV, or −17 for Ho 5d and Al 3p. A shell may have gaps between its marks, so its centre is a mean and needn't be a level. Weight in a distant band can pull a mark far out, and the centre too.", "Densities of states are of both spins, and are converged to about 5%, except beside narrow peaks and in dips. Those at the Fermi level are averaged over about 0.1 eV, so beside a steep edge they take in its tail.", "The rest of the states lies in shells that aren't named, such as most elements' outer s, or in no orbital, as between the atoms. Most metals' empty p shells aren't projected on, so their neighbours' counts and shares take in part of that weight.", "The d shell of Ho is wide enough to take in part of the neighbours' states, so its weight in the filled states and at the Fermi level can be too high.", "The remaining notes are on the crystal's structure and ground state.", "Ho is calculated as trivalent, with its 4f electrons held in the core, so their moment and levels are left out. Its PAW file is pslibrary's, regenerated with an added f projector that was set by agreement with VASP."], "caution": "The crystal's structure or ground state is in some doubt; see the notes after the results.", "values": {"filled_shells": {"Ho 5d": {"electrons_per_atom": 2.1, "centre_eV": -2.59, "lower_mark_eV": -5.6, "upper_mark_eV": -0.5}, "Pd 4d": {"electrons_per_atom": 9.2, "centre_eV": -3.98, "lower_mark_eV": -4.9, "upper_mark_eV": -2.9}, "Al 3p": {"electrons_per_atom": 2.3, "centre_eV": -2.8, "lower_mark_eV": -5.7, "upper_mark_eV": -0.6}}, "states_at_the_fermi_level_per_eV_per_atom": 0.41, "mean_states_per_eV_per_atom_in_ranges_from_the_fermi_level": {"−1.5 to 0 eV": 0.48, "−0.3 to 0 eV": 0.37, "0 to 0.3 eV": 0.45, "0 to 1.5 eV": 0.67}, "shares_at_the_fermi_level_percent": {"Ho 5d": 43, "Al 3p": 32, "Pd 4d": 10, "the rest": 15}, "states_at_the_fermi_level_per_eV_per_atom_of_its_element": {"Ho 5d": 0.53, "Pd 4d": 0.12, "Al 3p": 0.39}}, "structure": {"cell": {"a": 6.84, "b": 4.408, "c": 7.732}, "sites": [["Ho", "4c", 0.0341, 0.25, 0.1795], ["Pd", "4c", 0.2697, 0.25, 0.8808], ["Al", "4c", 0.1418, 0.25, 0.5616]], "relaxed_in": "r²SCAN", "starting_structure": "a calculated one from the Materials Project"}, "ground_state": {"method": "r²SCAN", "program": "our DFT code", "energy_above_hull_meV_per_atom": 0, "magnetic_order_without_4f_moments": "none"}, "notes_on_the_results": {"notes": ["Within 1.5 eV of the Fermi level the density of states, per eV and atom and averaged over about 0.1 eV, is highest (1.18) at +1.35 eV. Within 1.5 eV of the Fermi level it is lowest (0.31) at −0.35 eV.", "The remaining notes are on the crystal's structure and ground state.", "Learned potentials relaxed some other structures of this formula and put them higher, and DFT didn't calculate them, so one may still be lower."]}, "run_times": {"this_property": ["Our DFT code, r²SCAN single point with density of states (12 atoms, 200 k-points, 1,350-point k-mesh for the density of states): 28 s on 16 vCPUs (AMD EPYC)."]}}